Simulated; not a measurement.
{"formula": "Li7NbN4", "space_group": "P4_2/nmc", "property": "refractive index and optical absorption", "method": {"name": "r²SCAN by independent particles, moved to HSE06's gap, without excitons, local fields, phonons or spin–orbit coupling", "program": "dft", "known_error": "In our tests on 54 crystals with direct gaps over 1.2 eV, it missed the refractive index measured below the gap by 3% on average, while Abbe numbers were about a quarter too high, and absorption near the edge was often only half the measured."}, "notes": ["The onsets share the error of HSE06's gap. In our tests on 150 semiconductors to which it gave 1 to 4 eV, HSE06 missed the measured gap by 0.3 eV on average, and was up to about 1 eV too narrow in ionic ones.", "Coordinates of k are in the reciprocal axes of the conventional cell.", "The remaining notes are on the crystal's structure and ground state.", "The gap in r²SCAN is typically 20 to 30% too narrow, by our tests."], "caution": "The crystal's structure or ground state is in some doubt; see the notes after the results.", "values": {"refractive_index_at_long_wavelengths": 2.18, "electronic_permittivity": 4.77, "refractive_index_at_589_nm": 2.27, "refractive_index_at_589_nm_by_polarisation": {"across c": 2.27, "along c": 2.25}, "birefringence_at_long_wavelengths": 0.014, "birefringence_at_589_nm": 0.019, "abbe_number": 20, "onset_of_direct_absorption_at_1_per_μm_eV": 4.46, "onset_above_band_gap_eV": 0.49, "onset_of_direct_absorption_at_10_per_μm_eV": 4.77, "direct_absorption_at_589_nm_per_μm": 0, "efficiency_of_an_ideal_solar_cell_0.5_μm_thick_by_direct_absorption_percent": 0.0}, "structure": {"origin_choice": 2, "cell": {"a": 6.898, "c": 4.968}, "sites": [["Li", "2a", 0.75, 0.25, 0.75], ["Li", "4d", 0.25, 0.25, 0.1958], ["Li", "8f", 0.0185, 0.9815, 0.25], ["Nb", "2b", 0.75, 0.25, 0.25], ["N", "8g", 0.25, 0.5174, 0.9757]], "relaxed_in": "r²SCAN", "starting_structure": "a guess, made by putting other elements into another crystal's structure, and relaxing or resizing it with learned potentials"}, "ground_state": {"method": "r²SCAN", "program": "dft", "energy_above_hull_meV_per_atom": 19, "magnetic_order": "none"}, "notes_on_the_results": {"notes": ["Every transition is moved up by 0.56 eV, which makes the least direct gap 3.97 eV, as in HSE06. That is also its band gap.", "The transition across r²SCAN's least direct gap, at a point near k = (0, 0, 0.09), is forbidden or nearly so: its Kane energy 2|p|²/m is under 0.01 eV. The first transition at that point whose mean Kane energy is 1 eV or more lies 0.97 eV higher.", "Direct absorption that is under 1 per μm, but can still matter in a thick piece, begins at the least direct gap of 3.97 eV.", "The polarisations' onsets lie close together: their spread, from where one reaches 1 per μm to where all do, is 0.02 eV.", "Up to 11 eV, the mean ε₂, smoothed by 0.1 eV, has peaks of 8.9 at 5.6 eV, 10 at 6.6 eV and 5.0 at 9.7 eV.", "The remaining notes are on the crystal's structure and ground state.", "The crystal lies 19 meV per atom above another structure of this formula, in space group Pa-3."]}, "run_times": {"this_property": ["HSE06 single point with band energies (24 atoms, 36 k-points, bands at 5 k-points): 11 s on 16 vCPUs (Intel Xeon).", "r²SCAN single point with independent-particle optics (24 atoms, 72 k-points, 36-point k-mesh for the optics, 123 bands, k·p interpolation between the k-points): 26 s on 4 vCPUs (AMD EPYC).", "r²SCAN single point with independent-particle optics (24 atoms, 72 k-points, 1 k-point for the optics, 44 empty bands): 7 s on 4 vCPUs (AMD EPYC).", "Together these used 5.1 vCPU-minutes."]}}